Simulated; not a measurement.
{"formula": "Sc4RuRh", "space_group": "P4/mmm", "property": "Bader charges", "method": {"name": "r²SCAN, with Bader's analysis of the density", "program": "our DFT code", "known_error": "In our tests on over 100 crystals, our DFT code's and VASP's mean charges of an element differed by 0.01 e in the median, and by about 0.3 e at most, in perchlorates, where our DFT code's match a calculation with all the electrons."}, "notes": ["Sites are numbered by element in the order of the structure's list, and are given only where an element's atoms differ by 0.05 e or more.", "A Bader charge is not an oxidation state: in a salt it's usually smaller, and in an alloy it also counts how the atoms share the space.", "Our own script averages the atoms' charges, and gives any maximum of the density on a bond between two like atoms of a non-metal or metalloid to those atoms.", "Electrons between the atoms, as in an electride, count as an atom's unless the density has a maximum there.", "The remaining notes are on the crystal's structure and ground state.", "r²SCAN can give a metal moments that are too large, or that the real one lacks, and can choose the wrong order."], "caution": "The crystal's structure or ground state is in some doubt; see the notes after the results.", "structure": {"cell": {"a": 3.229, "c": 11.452}, "sites": [["Sc", "2g", 0, 0, 0.363], ["Sc", "2h", 0.5, 0.5, 0.1325], ["Ru", "1a", 0, 0, 0], ["Rh", "1d", 0.5, 0.5, 0.5]], "relaxed_in": "r²SCAN", "starting_structure": "a calculated one from the Alexandria database"}, "values": {"mean_charges_e": {"Sc": 1.24, "Ru": -2.51, "Rh": -2.45}, "charges_of_unlike_sites_e": {"Sc1": 1.21, "Sc2": 1.28}, "mean_basin_volumes_Å3": {"Sc": 14.3, "Ru": 31.1, "Rh": 31.0}}, "ground_state": {"method": "r²SCAN", "program": "our DFT code", "energy_above_hull_meV_per_atom": 52, "magnetic_order": "ferromagnetic", "kind_of_order_is_decided_in_this_method": false}, "notes_on_the_results": {"notes": ["The remaining notes are on the crystal's structure and ground state.", "The magnetic order is undecided, since a rougher run with opposed spins, which are slight within the atomic spheres, ended near or below parallel spins and wasn't followed up."]}, "run_times": {"this_property": ["Our DFT code, r²SCAN single point with Bader charges (6 atoms, 968 k-points, spin-polarised): 73 s on 4 vCPUs (AMD EPYC)."]}}